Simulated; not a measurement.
{"material": "amorphous In₄₃Zn₂₈Ga₂₀Hf₉ oxide", "family": "amorphous oxide semiconductors", "design": {"base": "In", "second": "Hf", "second_percent": 9, "third": "Zn", "third_percent": 28, "fourth": "Ga", "fourth_percent": 20}, "nominal_atomic_percent": {"Ga": 8.32, "Hf": 3.74, "In": 17.88, "O": 58.42, "Zn": 11.64}, "method": "One cell of this glass, which learned potentials quenched from the melt and DFT then relaxed. One cell's values scatter about the glass's. Springs kept the hot anions from pairing. So fast a quench leaves more disorder than a real glass has, and the composition may really crystallise or unmix. VASP then calculated the cells in r²SCAN+rVV10 at one k-point, without spin. A cell counts as relaxed if no force is over 0.15 eV/Å. A learned potential proposes how the ions follow a strain or a field, and directions in which it slides are pinned. That can leave one cell's modulus a fifth too high. The moduli are Voigt's averages, an upper bound. Neighbours are counted within 1.32 times the cation's usual distance to its three nearest anions, and their means are over the cations. The mean bond length averages each kind of bond's median. The formation energy is from the elements' crystals and molecules, whose runs had their own cutoff and k-meshes, with no correction. The electrons' responses are plain r²SCAN's. ε∞ is from our DFT code, by perturbation theory on a 3×3×3 mesh, with the cells as VASP had relaxed them. The ions' part of κ is VASP's, with Born charges from a finite field at one k-point. The spectrum is VASP's, of independent electrons on a 3×3×3 mesh, with the empty bands raised by HSE06's shift. Tauc's line is fitted where α is 30,000 to 200,000 per cm, and no gap is given where it ends well below the cells' lowest transitions. The index is at 633 nm, from our DFT code's ε∞, with that spectrum's dispersion.", "check_against_measurements": {"summary": "Against measurements on dense films and bulk glasses of oxides and oxynitrides, this method's mean error, and its root-mean-square error in a change, were: density 1% low and 5% (45 cases); Young's modulus 18% low and 21% (29 cases); index 1% high and 3% (34 cases); dielectric constant κ 3% low and 37% (76 cases); Tauc gap 13% low and 23% (31 cases, and 1 with no value). Over amorphous materials of all sorts, they were 1% high and 2% for 50 bond lengths, and 1% high and 13% for 53 coordination numbers. No formation energy or thermal conductivity was compared. Those cases had ε∞ from VASP's finite field at one k-point, so the index and κ with our DFT code's ε∞ haven't been compared with measurements.", "properties": {"density": {"bar": "met", "least_change_taken_as_resolved": "12%"}, "Young's modulus": {"bar": "missed, with an error in a change of 21% (23% among films), against a bar of 11% and 64% for predicting no change", "least_change_taken_as_resolved": "26%"}, "refractive index": {"bar": "missed, with an error in a change of 4.1% among films, against a bar of 3.5% and 19% for predicting no change", "least_change_taken_as_resolved": "7%"}, "dielectric constant κ": {"bar": "missed, with an error in a change of 37% (45% among films), against a bar of 15% and 90% for predicting no change", "least_change_taken_as_resolved": "57%"}, "mean bond length": {"bar": "missed, with an error in a change of 2.7% among films, against a bar of 2% and 22% for predicting no change", "least_change_taken_as_resolved": "4%"}, "mean coordination number": {"bar": "missed, with an error in a change of 13% (15% among films), against a bar of 10% and 69% for predicting no change", "least_change_taken_as_resolved": "17%"}}}, "atoms_in_the_cell": {"Ga": 9, "Hf": 3, "In": 17, "O": 57, "Zn": 12}, "density_g_per_cm3": 6.463, "youngs_modulus_gpa": 116.693, "mean_coordination": 5.024, "mean_bond_length_angstrom": 2.052, "formation_energy_ev_per_atom": -1.944, "static_dielectric_constant": 14.962, "refractive_index": 2.099, "bulk_modulus_gpa": 108.563, "shear_modulus_gpa": 44.173, "electronic_dielectric_constant": 4.205, "hse06_gap_between_levels_at_gamma_ev": 2.654, "failures": [], "structure_from_the_learned_potential": {"cubic_cell_side_angstrom": 10.765, "positions_angstrom": {"Ga": [[5.671, 1.627, 0.941], [1.937, 1.324, 0.039], [0.623, 4.457, 4.857], [2.492, 9.321, 3.245], [0.746, 3.934, 1.704], [0.637, 1.796, 6.786], [8.774, 5.438, 2.971], [2.937, 0.105, 5.554], [0.581, 3.777, 9.378]], "Hf": [[8.18, 0.035, 6.621], [4.789, 8.527, 6.913], [8.232, 8.274, 4.515]], "In": [[0.831, 6.844, 10.482], [9.955, 9.727, 10.04], [3.096, 2.762, 4.248], [8.345, 4.22, 10.581], [8.996, 7.489, 7.845], [4.246, 6.885, 9.856], [5.569, 2.687, 6.478], [5.904, 4.559, 1.608], [6.237, 5.696, 5.234], [6.39, 9.344, 9.44], [8.695, 3.811, 7.433], [1.985, 9.519, 8.522], [8.617, 2.818, 4.414], [8.093, 10.746, 2.417], [3.993, 3.75, 9.737], [5.605, 7.975, 2.274], [0.379, 0.655, 2.751]], "O": [[6.244, 0.581, 10.21], [4.619, 2.437, 8.262], [8.195, 8.347, 9.694], [2.559, 8.055, 10.281], [4.424, 1.402, 5.224], [6.532, 7.311, 3.995], [9.933, 9.646, 3.505], [1.594, 5.763, 5.825], [3.631, 0.604, 0.105], [2.108, 2.845, 9.728], [1.239, 2.127, 1.545], [10.044, 0.912, 5.878], [6.149, 0.809, 2.508], [7.836, 6.991, 6.142], [4.455, 3.062, 0.978], [1.93, 0.453, 7.075], [7.947, 5.739, 1.291], [4.343, 9.642, 5.323], [10.259, 7.976, 0.764], [10.541, 2.818, 8.046], [2.202, 0.837, 3.94], [8.494, 5.571, 8.765], [7.385, 10.188, 4.642], [9.65, 4.181, 5.618], [10.337, 3.857, 0.173], [1.473, 9.865, 1.82], [6.62, 4.5, 6.933], [7.129, 2.979, 1.057], [4.667, 6.085, 2.143], [9.305, 1.573, 3.033], [5.535, 5.197, 10.207], [1.72, 5.357, 0.908], [8.836, 0.057, 8.482], [7.597, 8.717, 2.162], [1.774, 9.331, 5.006], [4.451, 6.798, 5.816], [6.524, 9.768, 7.303], [0.11, 8.246, 8.689], [2.704, 8.004, 7.257], [1.99, 4.272, 3.352], [0.518, 5.542, 8.89], [1.012, 0.036, 9.843], [1.973, 7.466, 3.224], [7.542, 1.997, 6.096], [4.187, 9.46, 2.595], [5.22, 8.422, 0.216], [4.519, 4.101, 5.214], [5.706, 7.392, 8.397], [9.051, 0.287, 0.574], [7.822, 2.922, 9.074], [1.514, 2.999, 5.683], [7.343, 4.467, 3.74], [3.374, 5.389, 8.455], [9.505, 6.975, 3.589], [9.287, 9.039, 6.248], [10.251, 4.304, 3.095], [4.152, 9.762, 8.482]], "Zn": [[1.642, 6.426, 7.697], [8.134, 1.256, 9.903], [5.465, 10.724, 4.104], [10.757, 9.937, 5.315], [4.518, 0.768, 9.087], [8.339, 7.6, 0.752], [3.439, 9.526, 0.656], [6.537, 5.632, 8.512], [2.429, 7.429, 5.21], [2.792, 5.876, 2.464], [3.525, 5.157, 6.492], [0.112, 8.123, 2.609]]}}, "structure_relaxed_by_dft": {"cubic_cell_side_angstrom": 10.732, "positions_angstrom": {"Ga": [[5.532, 1.576, 0.938], [1.953, 1.304, 0.055], [0.626, 4.452, 4.809], [2.481, 9.351, 3.218], [0.775, 3.936, 1.694], [0.636, 1.812, 6.745], [8.748, 5.412, 2.984], [2.93, 0.11, 5.536], [0.568, 3.761, 9.357]], "Hf": [[8.151, 0.038, 6.621], [4.776, 8.483, 6.895], [8.227, 8.266, 4.482]], "In": [[0.826, 6.814, 10.432], [9.937, 9.694, 10.023], [3.113, 2.736, 4.154], [8.29, 4.2, 10.566], [8.958, 7.462, 7.827], [4.221, 6.853, 9.838], [5.535, 2.694, 6.475], [5.888, 4.508, 1.667], [6.201, 5.674, 5.208], [6.378, 9.3, 9.421], [8.668, 3.824, 7.419], [1.971, 9.486, 8.476], [8.596, 2.776, 4.444], [8.029, 0.019, 2.393], [3.949, 3.76, 9.761], [5.596, 7.955, 2.27], [0.337, 0.638, 2.689]], "O": [[6.238, 0.546, 10.199], [4.63, 2.464, 8.286], [8.185, 8.321, 9.676], [2.546, 8.034, 10.245], [4.404, 1.398, 5.238], [6.541, 7.278, 3.971], [9.914, 9.615, 3.492], [1.588, 5.757, 5.787], [3.683, 0.63, 0.143], [2.098, 2.82, 9.696], [1.241, 2.123, 1.547], [9.993, 0.941, 5.831], [6.087, 0.813, 2.517], [7.793, 6.994, 6.12], [4.376, 3.075, 1.067], [1.903, 0.45, 7.049], [7.912, 5.713, 1.309], [4.333, 9.595, 5.301], [10.237, 7.936, 0.764], [10.495, 2.802, 8.022], [2.218, 0.801, 3.876], [8.458, 5.566, 8.761], [7.381, 10.179, 4.628], [9.623, 4.176, 5.606], [10.295, 3.879, 0.187], [1.476, 9.858, 1.75], [6.6, 4.49, 6.91], [7.061, 2.924, 1.02], [4.681, 6.066, 2.175], [9.26, 1.586, 3.01], [5.509, 5.174, 10.216], [1.778, 5.325, 0.835], [8.822, 0.06, 8.48], [7.59, 8.709, 2.17], [1.764, 9.298, 4.99], [4.426, 6.769, 5.785], [6.503, 9.735, 7.292], [0.118, 8.221, 8.653], [2.71, 7.979, 7.229], [2.015, 4.273, 3.303], [0.487, 5.52, 8.838], [1.029, 0.031, 9.809], [1.979, 7.465, 3.179], [7.502, 1.985, 6.112], [4.183, 9.434, 2.576], [5.213, 8.383, 0.222], [4.509, 4.085, 5.161], [5.678, 7.361, 8.383], [9.081, 0.303, 0.599], [7.79, 2.918, 9.04], [1.53, 2.978, 5.611], [7.31, 4.422, 3.731], [3.348, 5.36, 8.43], [9.506, 6.942, 3.603], [9.258, 9.02, 6.236], [10.245, 4.298, 3.088], [4.128, 9.738, 8.456]], "Zn": [[1.621, 6.417, 7.656], [8.105, 1.267, 9.904], [5.455, 10.696, 4.121], [10.731, 9.916, 5.314], [4.53, 0.766, 9.03], [8.312, 7.565, 0.761], [3.439, 9.487, 0.648], [6.497, 5.598, 8.504], [2.446, 7.408, 5.158], [2.803, 5.882, 2.426], [3.496, 5.117, 6.461], [0.127, 8.089, 2.604]]}}, "run_times": ["r²SCAN response to a field in our DFT code, 4 runs (98 to 101 atoms): 31 to 38 s each on one H100."]}